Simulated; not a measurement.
{"series": "Selective deposition: a molecule's loss from a layer of Hthd [2,2,6,6-tetramethyl-3,5-heptanedione (enol)] on bare Cu(111), by each co-reactant", "what_changes": "the co-reactant", "about": "These values are gathered from the members' own records, and the series may have further members that aren't given here. A pair of members is compared in the methods that have both. The methods disagree on it if two put it in opposite orders, each by more than any stated margin, and it's otherwise too close to tell if one is within that margin. Signs are counted likewise. A percentage is null where the mean size is within the margin. Agreement between methods doesn't show that they're right.", "quantities": [{"quantity": "the energy of the fastest reaction's top, from the reactants, in eV", "methods_and_checks": ["Each member is the first loss from one small, full layer, of a molecule from its better-held half (or of the nearest pairs, for a disulfide). A molecule's going back as it came is left out of the losses by heat. Which sorts were searched depends on what lies near those molecules, such as a proton of the face's, so a difference between members may be their packings' doing. A lower path, or another reaction altogether, may exist. Plane-wave PAW DFT on slabs in the DFT code. Learned potentials proposed the structures, r²SCAN+rVV10 converged them, and any other method is a single point on those. Energies have no zero-point terms. The fastest of the searched reactions is taken for each member, by transition-state theory at 250 °C and 10 Pa, so its sort can change along the series. No rate can exceed the gas's collisions with a site. A star marks what is bound to the surface, and an amorphous face is one small patch, whose sites may not be typical. A product can fall back until its by-product leaves, or until a further step uses it up, which is assumed to take a second. An H atom that splits off an arriving molecule on a metal is assumed not to return. This method's transition states missed our check against measurements: r²SCAN+rVV10 put 18 of 19, mostly of small molecules on silicon and metals, lower against the gas than experiments do, and was off by 0.38 eV on average (76% of their mean size, or 3.7 decades in a rate at 250 °C), and rev-vdW-DF2 by 0.30 eV (59%). A second check judged r²SCAN+rVV10's mean errors by pass marks that we fixed beforehand. Its measurements are mostly of small molecules, and its desorptions mostly of weakly bound ones, near 200 K. The 55 free-energy barriers to desorption from metals were 22% off, mostly too high, which passes, but is no better than guessing one value for all (rev-vdW-DF2 was 30% off, mostly too low, and misses). Without Au and Ag r²SCAN+rVV10's error is 32%, which would miss. The 31 on bare oxides and graphite were 18% off, which passes (rev-vdW-DF2 was 29% off, and misses). The 20 prefactors of desorption were 1.5 decades off, mostly too high, which only just passes, but is no better than guessing one value for all. The 16 free-energy barriers to a first reaction on metals were 26% off, mostly too low, which misses (rev-vdW-DF2 was 26% off, mostly too low, and misses). The 14 free-energy barriers to a layer's decomposition on metals were 51% off, mostly too high, which misses, and is no better than guessing one value for all (rev-vdW-DF2 was 50% off, and misses). The worst was four times too high, in a perfect layer that left its fragments no free site, and 3 more layers gave no value. The 10 chances that a precursor reacts at a collision were 4.2 decades off, too high in 8, which misses, and is no better than guessing one value for all (rev-vdW-DF2 was 4.0 decades off, too high in 8, and misses). About half of those references are our estimates from the dose that saturates a face, whereas the calculation is for its best site. The 12 chances that H₂ or CH₄ reacts at a collision with a metal were 1.6 decades off, too high in 12, which passes (rev-vdW-DF2 was 1.0 decades off, too high in 10, and passes). The 43 full layers' densities were 27% off, which misses. On metals the outcome was right for 42 of 43 molecules that react on heating, and 18 of 27 that leave whole, which misses. Another 5 of its slowest cases hadn't ended. No rate was checked for a precursor of Mo, Ru or Hf, on a native oxide, or for any precursor on a layer. These are calculated steps on ideal slabs, and no forecast of whether or where a film grows, even where the methods agree. A rule that we built on such steps called 22 of 50 published cases of selective deposition rightly (44%), where always saying “no selectivity” gets 25."], "members": [{"member": "H₂ [hydrogen]", "note": "C₁₁H₁₉O₂* + H₂ → Hthd + H*. Its cell is the wider one. ", "r²SCAN+rVV10": 0.43, "rev-vdW-DF2": 0.37, "optB88-vdW": 0.4}, {"member": "H₂O [water]", "note": "C₁₁H₁₉O₂* + H₂O → Hthd + OH*. In r²SCAN+rVV10 its products lie 0.95 eV above that top, which can matter more to its rate. Its cell is the wider one. The face has rearranged under the bound molecule, in that 3 of its Cu–O bonds parted. The binding includes that, and no barrier to it was searched for. ", "r²SCAN+rVV10": -0.28, "rev-vdW-DF2": -0.34, "optB88-vdW": -0.38}], "agreement": {"margin": 0.03, "all methods": {"on_each_member's_sign": {"agree": 2, "disagree": 0}, "on_each_pair's_order": {"agree": 1, "disagree": 0}}, "rev-vdW-DF2 against r²SCAN+rVV10": {"on_each_member's_sign": {"agree": 2, "disagree": 0}, "on_each_pair's_order": {"agree": 1, "disagree": 0}, "mean_difference": -0.06, "mean_absolute_difference_as_percent_of_the_mean_size": 16.9, "mean_absolute_difference_in_changes_between_members_as_percent_of_their_mean_size": 0.0}, "optB88-vdW against r²SCAN+rVV10": {"on_each_member's_sign": {"agree": 2, "disagree": 0}, "on_each_pair's_order": {"agree": 1, "disagree": 0}, "mean_difference": -0.065, "mean_absolute_difference_as_percent_of_the_mean_size": 18.3, "mean_absolute_difference_in_changes_between_members_as_percent_of_their_mean_size": 9.9}}}, {"quantity": "the fastest reaction's barrier from the bound molecule, in eV", "methods_and_checks": ["Each member is the first loss from one small, full layer, of a molecule from its better-held half (or of the nearest pairs, for a disulfide). A molecule's going back as it came is left out of the losses by heat. Which sorts were searched depends on what lies near those molecules, such as a proton of the face's, so a difference between members may be their packings' doing. A lower path, or another reaction altogether, may exist. Plane-wave PAW DFT on slabs in the DFT code. Learned potentials proposed the structures, r²SCAN+rVV10 converged them, and any other method is a single point on those. Energies have no zero-point terms. The fastest of the searched reactions is taken for each member, by transition-state theory at 250 °C and 10 Pa, so its sort can change along the series. No rate can exceed the gas's collisions with a site. A star marks what is bound to the surface, and an amorphous face is one small patch, whose sites may not be typical. A product can fall back until its by-product leaves, or until a further step uses it up, which is assumed to take a second. An H atom that splits off an arriving molecule on a metal is assumed not to return. This method's transition states missed our check against measurements: r²SCAN+rVV10 put 18 of 19, mostly of small molecules on silicon and metals, lower against the gas than experiments do, and was off by 0.38 eV on average (76% of their mean size, or 3.7 decades in a rate at 250 °C), and rev-vdW-DF2 by 0.30 eV (59%). A second check judged r²SCAN+rVV10's mean errors by pass marks that we fixed beforehand. Its measurements are mostly of small molecules, and its desorptions mostly of weakly bound ones, near 200 K. The 55 free-energy barriers to desorption from metals were 22% off, mostly too high, which passes, but is no better than guessing one value for all (rev-vdW-DF2 was 30% off, mostly too low, and misses). Without Au and Ag r²SCAN+rVV10's error is 32%, which would miss. The 31 on bare oxides and graphite were 18% off, which passes (rev-vdW-DF2 was 29% off, and misses). The 20 prefactors of desorption were 1.5 decades off, mostly too high, which only just passes, but is no better than guessing one value for all. The 16 free-energy barriers to a first reaction on metals were 26% off, mostly too low, which misses (rev-vdW-DF2 was 26% off, mostly too low, and misses). The 14 free-energy barriers to a layer's decomposition on metals were 51% off, mostly too high, which misses, and is no better than guessing one value for all (rev-vdW-DF2 was 50% off, and misses). The worst was four times too high, in a perfect layer that left its fragments no free site, and 3 more layers gave no value. The 10 chances that a precursor reacts at a collision were 4.2 decades off, too high in 8, which misses, and is no better than guessing one value for all (rev-vdW-DF2 was 4.0 decades off, too high in 8, and misses). About half of those references are our estimates from the dose that saturates a face, whereas the calculation is for its best site. The 12 chances that H₂ or CH₄ reacts at a collision with a metal were 1.6 decades off, too high in 12, which passes (rev-vdW-DF2 was 1.0 decades off, too high in 10, and passes). The 43 full layers' densities were 27% off, which misses. On metals the outcome was right for 42 of 43 molecules that react on heating, and 18 of 27 that leave whole, which misses. Another 5 of its slowest cases hadn't ended. No rate was checked for a precursor of Mo, Ru or Hf, on a native oxide, or for any precursor on a layer. These are calculated steps on ideal slabs, and no forecast of whether or where a film grows, even where the methods agree. A rule that we built on such steps called 22 of 50 published cases of selective deposition rightly (44%), where always saying “no selectivity” gets 25."], "members": [{"member": "H₂ [hydrogen]", "note": "C₁₁H₁₉O₂* + H₂ → Hthd + H*. Its cell is the wider one. ", "r²SCAN+rVV10": 0.45, "rev-vdW-DF2": 0.33, "optB88-vdW": 0.38}, {"member": "H₂O [water]", "note": "C₁₁H₁₉O₂* + H₂O → Hthd + OH*. In r²SCAN+rVV10 its products lie 0.95 eV above that top, which can matter more to its rate. Its cell is the wider one. The face has rearranged under the bound molecule, in that 3 of its Cu–O bonds parted. The binding includes that, and no barrier to it was searched for. ", "r²SCAN+rVV10": 0.43, "rev-vdW-DF2": 0.35, "optB88-vdW": 0.4}], "agreement": {"margin": 0.03, "all methods": {"on_each_member's_sign": {"agree": 2, "disagree": 0}, "on_each_pair's_order": {"agree": 0, "disagree": 0, "too_close_to_tell": 1}}, "rev-vdW-DF2 against r²SCAN+rVV10": {"on_each_member's_sign": {"agree": 2, "disagree": 0}, "on_each_pair's_order": {"agree": 0, "disagree": 0, "too_close_to_tell": 1}, "mean_difference": -0.1, "mean_absolute_difference_as_percent_of_the_mean_size": 22.7, "mean_absolute_difference_in_changes_between_members_as_percent_of_their_mean_size": null}, "optB88-vdW against r²SCAN+rVV10": {"on_each_member's_sign": {"agree": 2, "disagree": 0}, "on_each_pair's_order": {"agree": 0, "disagree": 0, "too_close_to_tell": 1}, "mean_difference": -0.05, "mean_absolute_difference_as_percent_of_the_mean_size": 11.4, "mean_absolute_difference_in_changes_between_members_as_percent_of_their_mean_size": null}}}, {"quantity": "the fastest reaction's effective free-energy barrier G at 250 °C and 10 Pa, in eV, such that its rate for a site is (kT/h) exp(−G/kT)", "methods_and_checks": ["Each member is the first loss from one small, full layer, of a molecule from its better-held half (or of the nearest pairs, for a disulfide). A molecule's going back as it came is left out of the losses by heat. Which sorts were searched depends on what lies near those molecules, such as a proton of the face's, so a difference between members may be their packings' doing. A lower path, or another reaction altogether, may exist. Plane-wave PAW DFT on slabs in the DFT code. Learned potentials proposed the structures, r²SCAN+rVV10 converged them, and any other method is a single point on those. Energies have no zero-point terms. The fastest of the searched reactions is taken for each member, by transition-state theory at 250 °C and 10 Pa, so its sort can change along the series. No rate can exceed the gas's collisions with a site. A star marks what is bound to the surface, and an amorphous face is one small patch, whose sites may not be typical. A product can fall back until its by-product leaves, or until a further step uses it up, which is assumed to take a second. An H atom that splits off an arriving molecule on a metal is assumed not to return. This method's transition states missed our check against measurements: r²SCAN+rVV10 put 18 of 19, mostly of small molecules on silicon and metals, lower against the gas than experiments do, and was off by 0.38 eV on average (76% of their mean size, or 3.7 decades in a rate at 250 °C), and rev-vdW-DF2 by 0.30 eV (59%). A second check judged r²SCAN+rVV10's mean errors by pass marks that we fixed beforehand. Its measurements are mostly of small molecules, and its desorptions mostly of weakly bound ones, near 200 K. The 55 free-energy barriers to desorption from metals were 22% off, mostly too high, which passes, but is no better than guessing one value for all (rev-vdW-DF2 was 30% off, mostly too low, and misses). Without Au and Ag r²SCAN+rVV10's error is 32%, which would miss. The 31 on bare oxides and graphite were 18% off, which passes (rev-vdW-DF2 was 29% off, and misses). The 20 prefactors of desorption were 1.5 decades off, mostly too high, which only just passes, but is no better than guessing one value for all. The 16 free-energy barriers to a first reaction on metals were 26% off, mostly too low, which misses (rev-vdW-DF2 was 26% off, mostly too low, and misses). The 14 free-energy barriers to a layer's decomposition on metals were 51% off, mostly too high, which misses, and is no better than guessing one value for all (rev-vdW-DF2 was 50% off, and misses). The worst was four times too high, in a perfect layer that left its fragments no free site, and 3 more layers gave no value. The 10 chances that a precursor reacts at a collision were 4.2 decades off, too high in 8, which misses, and is no better than guessing one value for all (rev-vdW-DF2 was 4.0 decades off, too high in 8, and misses). About half of those references are our estimates from the dose that saturates a face, whereas the calculation is for its best site. The 12 chances that H₂ or CH₄ reacts at a collision with a metal were 1.6 decades off, too high in 12, which passes (rev-vdW-DF2 was 1.0 decades off, too high in 10, and passes). The 43 full layers' densities were 27% off, which misses. On metals the outcome was right for 42 of 43 molecules that react on heating, and 18 of 27 that leave whole, which misses. Another 5 of its slowest cases hadn't ended. No rate was checked for a precursor of Mo, Ru or Hf, on a native oxide, or for any precursor on a layer. These are calculated steps on ideal slabs, and no forecast of whether or where a film grows, even where the methods agree. A rule that we built on such steps called 22 of 50 published cases of selective deposition rightly (44%), where always saying “no selectivity” gets 25."], "members": [{"member": "H₂ [hydrogen]", "note": "C₁₁H₁₉O₂* + H₂ → Hthd + H*. In r²SCAN+rVV10 that rate is 10^-1.3 s⁻¹. Its cell is the wider one. ", "r²SCAN+rVV10": 1.48, "rev-vdW-DF2": 1.41, "optB88-vdW": 1.45}, {"member": "H₂O [water]", "note": "C₁₁H₁₉O₂* + H₂O → Hthd + OH*. In r²SCAN+rVV10 its products lie 0.95 eV above that top, which can matter more to its rate. In r²SCAN+rVV10 that rate is 10^-0.8 s⁻¹. Its cell is the wider one. The face has rearranged under the bound molecule, in that 3 of its Cu–O bonds parted. The binding includes that, and no barrier to it was searched for. ", "r²SCAN+rVV10": 1.43, "rev-vdW-DF2": 1.14, "optB88-vdW": 1.45}], "agreement": {"margin": 0.05, "all methods": {"on_each_member's_sign": {"agree": 2, "disagree": 0}, "on_each_pair's_order": {"agree": 0, "disagree": 0, "too_close_to_tell": 1}}, "rev-vdW-DF2 against r²SCAN+rVV10": {"on_each_member's_sign": {"agree": 2, "disagree": 0}, "on_each_pair's_order": {"agree": 0, "disagree": 0, "too_close_to_tell": 1}, "mean_difference": -0.18, "mean_absolute_difference_as_percent_of_the_mean_size": 12.4, "mean_absolute_difference_in_changes_between_members_as_percent_of_their_mean_size": 440.0}, "optB88-vdW against r²SCAN+rVV10": {"on_each_member's_sign": {"agree": 2, "disagree": 0}, "on_each_pair's_order": {"agree": 0, "disagree": 0, "too_close_to_tell": 1}, "mean_difference": -0.005, "mean_absolute_difference_as_percent_of_the_mean_size": 1.7, "mean_absolute_difference_in_changes_between_members_as_percent_of_their_mean_size": 100.0}}}]}